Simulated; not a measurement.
{"fragment": "O", "formula": "O", "covered_by": "O*, 16 in the cell, or 11.8 a nm²", "face": "Mo₃Si(110)", "about": "Part of a network of reactions for the thermal atomic layer deposition of Mo3Si on itself. The slab was cut from the crystal at rev-vdW-DF2's lattice (a = 4.891 Å), and is 6.7 Å thick, with its lowest 44% of atoms held and Si outermost. In rev-vdW-DF2 it had the lowest surface energy of 15 endings of 5 low-index faces that aren't polar, each in its smallest cell, at chemical potentials midway between those of the film's equilibria with its two neighbouring solids. In rev-vdW-DF2's tests of this slab with Cl, CO and an adatom, a finer k-mesh than the energies' moved an energy of adsorption by up to 0.008 eV (0.5%), a wider cell (where the site was the same) by 0.005 eV (0.3%), and more held layers by 0.05 eV (3.1%), where the percentages are of those energies' mean size.", "method": "Plane-wave PAW DFT in our DFT code. rev-vdW-DF2 made the structures and vibrations, from starts that learned potentials proposed, and r²SCAN+rVV10, optB88-vdW and RPBE are single points on those structures. optB88-vdW is close kin to rev-vdW-DF2, so their agreement shows little. RPBE has no dispersion, so it binds large fragments too weakly, to the slab and to each other. A star marks what is adsorbed. Energies are electronic, with no zero-point energy unless they say so. PET-MAD ran with D3 dispersion. The slab is Mo48Si24, with its lowest 32 atoms held, in a cell of 1.35 nm² by 22.5 Å, with a dipole correction. Its k-mesh is 2×2 shifted for structures and 3×3 shifted for energies, which are extrapolated from a Gaussian smearing of 0.2 eV. Each energy had a search for lower electronic states. rev-vdW-DF2's also tested for a magnet, and the other methods have spin only where it found one. In a bond or a structure the slab's atoms are marked (s) and the layer's (l), and z is from the slab's highest atom under the layer alone. Atoms count as bonded within 1.22 times the sum of their covalent radii plus 0.1 Å, and hollows of different stacking aren't told apart. Wavenumbers are with the slab held still, so by the reduced mass the stretch of a bond to one of its atoms is too low, by up to about half where that atom is much the lighter. The layer is held still too, so the stretch of a heavy atom's bond to one of its light atoms can be several times too low. The layer's copies are spectators, and whatever the equation names is added to them. Every structure has that same count, which stay whole on the slab but are arranged anew, and its energy is taken against the layer alone, as its own search arranged it, which needn't be the lowest way. What is added can squeeze the spectators into the rest of a small cell, which can cost more than on a wide face at this coverage. Only a metal atom that is added, bare or in a complex, may bond to spectators, and not if one of its ligands is their like. Any other bond to one counts as another species, and so as another step. Whether such a layer would form, or last at a process's temperature, isn't tested here.", "the_layer_alone_in_rev-vdW-DF2": {"copies_by_their_bonds": {"O to 2 Mo and 1 Si": 14, "O to 2 Si": 2}, "it_rebuilds_the_face": "It moves atoms of the slab by up to about 1.1 Å."}, "known_errors": ["Against 9 binding energies of H, O and small molecules on Ru, Rh and Ir, derived from measurements, the mean absolute error was 0.33 eV (29% of the mean size) in rev-vdW-DF2, 0.49 (43%) in r²SCAN+rVV10, 0.33 (29%) in optB88-vdW and 0.29 (25%) in RPBE. In rev-vdW-DF2, all of them were too strong. RPBE's error is mostly that of NH₃ and two alkanes, which it binds too weakly or not at all. In rev-vdW-DF2, 7 differences between them of over 0.2 eV (0.61 on average) were 25% off, and 100% had the right sign. So rev-vdW-DF2 missed our pass mark (0.2 eV and 25%, with differences under 50% off and 85% right in sign). Trends between faces are barely tested. No measured case had a halogen, a precursor or a large ligand, or was on Mo or a compound.", "That check is of clean faces. Among spectators only two values were checked, water's binding among O on Ru and CO's barrier to burning among O on Rh (with 0.44 of a layer, against the measured 0.5), and the mean absolute error was 0.18 eV (20% of the mean size) in rev-vdW-DF2, 0.33 (37%) in r²SCAN+rVV10, 0.18 (21%) in optB88-vdW and 0.27 (30%) in RPBE. These are too few for a pass.", "A lower arrangement may exist. A fragment that is no step's reactant has seldom had such a start.", "Of 161 random states and tops on covered faces, a search twice as long from another seed found one lower by over 0.1 eV for 29 (18%), by 1.12 eV at most, and only a higher one for 25. It found one for 1 of the 2 that had none.", "In 14 random cases with no spin in the narrower cells, VASP's r²SCAN+rVV10 gave the saddles' heights over their two ends within 0.008 eV of this program's on average (1.0% of their mean size), and 0.04 eV at worst."], "search": "The learned potential PET-MAD relaxed 120 starts, and then 64 changes to the lowest. Some were set aside, as it bonded to a spectator (2 starts). Another learned potential relaxed the lowest again. DFT relaxed 4 of the proposed structures.", "reaction": "H2O(g) → O* + H2(g)", "its_energy_eV": {"covered": {"rev-vdW-DF2": -0.55, "r²SCAN+rVV10": -0.73, "optB88-vdW": -0.64, "RPBE": -0.12, "range": "0.61 eV, 120% of their mean size (0.18 eV without RPBE)", "signs": "agree"}, "clean": {"rev-vdW-DF2": -0.66, "r²SCAN+rVV10": -0.6, "optB88-vdW": -0.76, "RPBE": -0.25}}, "rise_from_the_clean_face_eV": {"rev-vdW-DF2": 0.11, "r²SCAN+rVV10": -0.12, "optB88-vdW": 0.12, "RPBE": 0.14, "range": "0.26 eV, 212% of their mean size (0.24 eV without RPBE)", "signs": "differ"}, "in_rev-vdW-DF2": {"bonded": "O to 1 Mo and 1 Si", "bonded_on_the_clean_face": "O to 2 Mo and 1 Si", "bonds_to_the_slab_Å": {"O1–Si(s)": [1.59], "O1–Mo(s)": [2.12]}, "bader_charge_e": -1.35, "work_function_eV": {"the_layer_alone": 5.89, "with_it": 6.06}, "wavenumbers_cm-1": "250 396 782", "to_the_nearest_spectators_Å": ["O1–O(l) 2.57", "O1–O(l) 2.87", "O1–O(l) 2.89"], "structure_Å": "O1 0.00 0.00 0.48; Mo(s) -1.45 -0.05 -1.07; Si(s) 1.11 -0.58 -0.50; O(l) -1.56 -2.04 0.29; O(l) 2.66 -0.92 -0.08; O(l) 1.73 2.24 -0.11"}, "notes_on_the_results": {"doubts": ["O*, with the layer, moves an atom of the slab by about 1.15 Å, so it doesn't simply lie on the face as that was cut."]}, "run_times": ["a search for a fragment's layers with the learned potential PET-MAD (104 atoms): 3,660 s on 16 vCPUs (AMD EPYC).", "anneals by molecular dynamics, and relaxations with a learned potential, and not DFT (88 atoms): 90 s on one shared H100.", "relaxations with a learned potential, and not DFT, 2 runs (88 to 89 atoms): 2 s each on one shared H100.", "rev-vdW-DF2 relaxation of a slab in our DFT code, 8 runs (88 to 89 atoms): 58 to 128 s each on 16 vCPUs (AMD EPYC, Intel Xeon).", "rev-vdW-DF2 single point on a slab in our DFT code, with a search for lower electronic states, 4 runs (88 to 89 atoms): 33 to 1,173 s each on 16 vCPUs (AMD EPYC, Intel Xeon).", "a search for a fragment's poses with the learned potential PET-MAD (73 atoms): 76 s on 16 vCPUs (AMD EPYC).", "a search for a fragment's poses among spectators with the learned potential PET-MAD (89 atoms): 430 s on 16 vCPUs (Intel Xeon).", "r²SCAN+rVV10 single point on a slab in our DFT code, with a search for lower electronic states, 2 runs (88 to 89 atoms): 220 to 242 s each on 16 vCPUs (AMD EPYC, Intel Xeon).", "optB88-vdW single point on a slab in our DFT code, with a search for lower electronic states, 2 runs (88 to 89 atoms): 54 to 63 s each on 16 vCPUs (AMD EPYC).", "RPBE single point on a slab in our DFT code, with a search for lower electronic states, 2 runs (88 to 89 atoms): 64 to 88 s each on 16 vCPUs (AMD EPYC, Intel Xeon).", "rev-vdW-DF2 force constants of an adsorbate by finite differences in our DFT code (89 atoms): 98 s on 16 vCPUs (AMD EPYC)."]}